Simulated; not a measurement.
{"formula": "Nb2Pt9Ga", "space_group": "P4/mmm", "property": "optical response and colour of a metal", "method": {"name": "r²SCAN", "program": "dft", "known_error": "In our tests on 21 metals, its reflectance near 633 nm missed the measured one by 4 percentage points in the median, but by 19 to 28 in copper, TiN and AuAl₂, and in an earlier test by 38 in VN."}, "notes": ["The spectrum is that of independent particles, without local fields or spin–orbit coupling. The free electrons' damping isn't calculated, but taken as 0.1 eV. The transitions between bands are smeared by 0.1 eV, and their lifetimes, which would smooth peaks and dips, are left out.", "A reflectance is a flat surface's at normal incidence, and the colour is that of its mirror reflection in daylight. They and ε are means over polarisations. The film is free-standing and has that mean ε, and the sunlight is AM1.5G. The sphere is far smaller than the wavelength, and a value for a range is a mean over photon energy.", "The lowest plasmon is taken as the first energy at which ε₁ rises through zero with an ε₂ under 2, or under 5 if that zero is sharp. The strongest peak of energy loss can lie far higher. Over 8 eV ε₁ often grazes zero, so the plasmon can be many eV wide, and another zero could have counted. Its energy hasn't been tested against measurement."], "structure": {"cell": {"a": 3.951, "c": 11.894}, "sites": [["Nb", "2g", 0, 0, 0.3279], ["Pt", "1c", 0.5, 0.5, 0], ["Pt", "2e", 0, 0.5, 0.5], ["Pt", "2h", 0.5, 0.5, 0.334], ["Pt", "4i", 0, 0.5, 0.1685], ["Ga", "1a", 0, 0, 0]], "relaxed_in": "r²SCAN", "starting_structure": "a calculated one from the Alexandria database"}, "values": {"unscreened_plasma_energy_of_free_electrons_eV": 2.43, "least_unscreened_plasma_energy_over_polarisations_eV": 1.83, "polarisation_of_plasmon_and_onset": "across c", "lowest_plasmon_eV": 13.16, "interband_onset_eV": null, "reflectance_percent": {"450 nm": 62, "550 nm": 58, "633 nm": 57, "650 nm": 57}, "permittivity_at_633_nm": {"ε1": 14, "ε2": 32}, "interband_ε2": {"0.5 eV": 37, "0.75 eV": 31, "1 eV": 46, "1.25 eV": 38, "1.5 eV": 32, "2 eV": 31, "3 eV": 28, "5 eV": 8.0}, "colour_CIELAB": {"L*": 81, "a*": 0, "b*": -4, "C*": 4}, "sunlight_absorbed_by_an_opaque_piece_percent": 41, "daylight_through_a_10_nm_film_percent": 12, "width_of_hyperbolic_range_eV": 0.0, "absorption_of_a_small_sphere_in_water_um2_per_um3": {"400 to 700 nm": 7.1, "700 to 1350 nm": 3.0}, "mean_interband_ε2_from_800_to_2500_nm": 36}, "ground_state": {"method": "r²SCAN", "program": "dft", "energy_above_hull_meV_per_atom": 51, "magnetic_order": "none"}, "notes_on_the_results": {"notes": ["The free electrons' plasma energy is 2.43 eV (2.7 across c and 1.8 along c). The plasmon is given for light polarised across c, where the crystal conducts best. That polarisation's ε₁ first rises through zero at 0.42 eV, but with an ε₂ of 57 that is too damped to count as a plasmon. The lowest zero that is sharp, or has little loss, is the plasmon at 13.16 eV.", "Up to 8 eV, the mean ε₂ of the transitions between bands has a local peak of 46 at 1.0 eV. For light polarised across c, the ε₂ of the transitions between bands is already over 1 at 0.3 eV, the lowest energy that is looked at, so no onset is given. A clear window, in which it stays under 1 just above the plasmon, is looked for only where the plasmon lies under 5 eV.", "The absorption of a small sphere of it in water has no strong, clear peak between 0.5 and 5 eV, but rises to 66 μm² per μm³ by 5 eV. The sphere's plasmon needs ε₁ near −3.5 and a small ε₂.", "From 2.71 eV to 2.87 eV, ε₁ is negative for one polarisation and positive for another, and that is the widest of several such stretches. But to count as hyperbolic it has to be larger in size than ε₂ in both, and no such range is 0.05 eV wide. Within that stretch it comes nearest at 2.80 eV, where ε is −3.5 + 35i across c and 3.8 + 36i along c."]}, "run_times": {"this_property": ["r²SCAN single point with independent-particle optics (12 atoms, 324 k-points, 162-point k-mesh for the optics, 215 bands, k·p interpolation between the k-points): 5.1 min on 4 vCPUs (Intel Xeon)."]}}